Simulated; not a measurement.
{"formula": "CoNb3(PO4)6", "space_group": "P1", "property": "orbital make-up of the electronic states", "method": {"name": "r²SCAN+U (U = 2.3 eV on Co), with Löwdin's projections of the states", "program": "our DFT code", "known_error": "In our tests on eleven compounds of Cr to Ni, VASP's U, which acts on other orbitals than our DFT code's, gave the d states 1 to 9 points more of the valence edge, in one made the lowest empty state another band's, and moved the d states' centre up by up to 0.4 eV and the anion's p down by up to 0.6 in the five where those were compared, while another choice of orbitals often changes a share by 10 to 60% of itself."}, "notes": ["Our DFT code projects the states on free atoms' orbitals, made orthogonal by Löwdin's method, and our own script averages over energy, so counts and shares are approximate.", "A shell's centre is the mean energy of the middle 80% of its filled states, over all its element's atoms, and its marks are the means around their 10% and 90% points. Its count includes its share of the bonds, so a formally empty shell has one too.", "What a shell has below the lowest energy that is counted, as in the 2s bands of N, O and F, is left out, so its count can be short.", "Energies are from the valence-band top, and states are counted down to −12 eV. A shell may have gaps between its marks, so its centre is a mean and needn't be a level. Weight in a distant band can pull a mark far out, and the centre too.", "The U lowers the filled states of the shell that it acts on and raises the empty ones, so these figures depend on its size.", "The shares of the highest filled and the lowest empty state are means over any states that are degenerate with them. Those within 0.3 eV can differ, since a flatter band nearby can outweigh that state.", "The rest of the states lies in shells that aren't named, such as most elements' outer s, or in no orbital, as between the atoms. Most metals' empty p shells aren't projected on, so their neighbours' counts and shares take in part of that weight.", "The remaining notes are on the crystal's structure and ground state.", "In our tests on oxides, the gap in r²SCAN with a U missed measured ones by 0.5 eV on average, and was about as often too wide as too narrow.", "r²SCAN+U can choose the wrong magnetic order, or give one to a crystal that really has none.", "With a U, an order of the d orbitals can distort a crystal far more than it really does."], "caution": "The crystal's structure or ground state is in some doubt; see the notes after the results.", "structure": {"cell": {"a": 8.62, "b": 8.632, "c": 8.903, "alpha": 90.33, "beta": 118.66, "gamma": 119.93}, "sites": [["Co", "1a", 0, 0, 0], ["Nb", "1a", 0.4298, 0.7163, 0.1456], ["Nb", "1a", 0.4351, 0.2202, 0.6516], ["Nb", "1a", 0.997, 0.4997, 0.4963], ["P", "1a", 0.2044, 0.8268, 0.3141], ["P", "1a", 0.2121, 0.8936, 0.8268], ["P", "1a", 0.4897, 0.3826, 0.315], ["P", "1a", 0.5047, 0.6178, 0.8232], ["P", "1a", 0.9333, 0.3204, 0.8233], ["P", "1a", 0.9349, 0.1098, 0.3149], ["O", "1a", 0.0443, 0.8379, 0.1519], ["O", "1a", 0.056, 0.9021, 0.8519], ["O", "1a", 0.0824, 0.6455, 0.3529], ["O", "1a", 0.0871, 0.7288, 0.6565], ["O", "1a", 0.1221, 0.505, 0.9841], ["O", "1a", 0.1327, 0.145, 0.4898], ["O", "1a", 0.291, 0.5653, 0.6533], ["O", "1a", 0.3141, 0.2084, 0.1553], ["O", "1a", 0.3459, 0.994, 0.4876], ["O", "1a", 0.3525, 0.0752, 0.7979], ["O", "1a", 0.3621, 0.8114, 0.2877], ["O", "1a", 0.3684, 0.8689, 0.9885], ["O", "1a", 0.4772, 0.5546, 0.287], ["O", "1a", 0.4844, 0.6237, 0.9858], ["O", "1a", 0.4994, 0.3605, 0.4902], ["O", "1a", 0.5178, 0.4477, 0.7981], ["O", "1a", 0.6883, 0.7976, 0.8437], ["O", "1a", 0.7088, 0.4416, 0.3507], ["O", "1a", 0.7253, 0.2842, 0.798], ["O", "1a", 0.735, 0.9271, 0.2876], ["O", "1a", 0.9121, 0.2715, 0.3461], ["O", "1a", 0.9237, 0.3603, 0.6515], ["O", "1a", 0.9473, 0.1567, 0.8458], ["O", "1a", 0.9495, 0.1034, 0.154]], "relaxed_in": "r²SCAN+U (U = 2.3 eV on Co)", "starting_structure": "a calculated one from the Materials Project"}, "values": {"filled_shells": {"Co 3d": {"electrons_per_atom": 6.7, "centre_eV": -4.62, "lower_mark_eV": -7.2, "upper_mark_eV": -1.0}, "Nb 4d": {"electrons_per_atom": 2.5, "centre_eV": -4.68, "lower_mark_eV": -8.4, "upper_mark_eV": -1.9}, "P 3p": {"electrons_per_atom": 1.0, "centre_eV": -5.18, "lower_mark_eV": -7.0, "upper_mark_eV": -2.1}, "O 2p": {"electrons_per_atom": 5.0, "centre_eV": -2.96, "lower_mark_eV": -6.8, "upper_mark_eV": -0.5}}, "shares_within_0.3_eV_of_the_valence_band_top_percent": {"O 2p": 94, "Co 3d": 4, "P 3p": 1, "Nb 4d": 1, "the rest": 1}, "shares_within_0.3_eV_of_the_conduction_band_bottom_percent": {"Co 3d": 83, "O 2p": 13, "P 3p": 1, "Nb 4d": 1, "the rest": 1}, "shares_of_the_highest_filled_state_percent": {"O 2p": 94, "Co 3d": 4, "P 3p": 1, "the rest": 1}, "shares_of_the_lowest_empty_state_percent": {"Co 3d": 81, "O 2p": 14, "Nb 4d": 2, "P 3p": 2, "the rest": 2}, "other_spins_edge_below_the_valence_band_top_eV": 0.02, "other_spins_edge_above_the_conduction_band_bottom_eV": 1.49, "top_and_bottom_have_opposite_spins": false}, "ground_state": {"method": "r²SCAN+U", "program": "our DFT code", "energy_above_hull_meV_per_atom": 0, "magnetic_order": "ferromagnetic", "kind_of_order_is_decided_in_this_method": false}, "notes_on_the_results": {"notes": ["The remaining notes are on the crystal's structure and ground state.", "The crystal's structure is within 0.1 Å of space group R3.", "The crystal's relaxation began in space group R3 with 34 atoms in the primitive cell, and didn't keep that symmetry.", "The magnetic order is undecided, since the lowest states are too close to rank with confidence. The spins lie 8.6 Å or more apart and hardly couple, so they would be paramagnetic at all but the lowest temperatures.", "The electrons with a U may settle in several states, and this is the lowest that a search found in this cell."]}, "run_times": {"this_property": ["Our DFT code, r²SCAN+U single point with density of states (34 atoms, 4×4×4 k-mesh, 576-point k-mesh for the density of states, spin-polarised): 10 min on 16 vCPUs (AMD EPYC)."]}}